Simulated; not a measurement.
{"material": "amorphous Si₄₇Al₂₉Li₁₇Ba₇ oxide", "nominal_atomic_percent": {"Al": 11.46, "Ba": 2.77, "Li": 6.72, "O": 60.47, "Si": 18.58}, "how_its_cells_were_made": "The learned potential PET-MAD-S 1.6 cooled 6 melts of about 100 atoms (starting temperature 4000 to 4500 K) at 110 to 120 K/ps, with its pressure corrected to DFT's, to 45% of their starting temperature, and then to 300 K in a few ps. VASP, in r²SCAN+rVV10 without spin, then relaxed each glass's atoms and volume at 0 K. Springs kept the hot anions from pairing. So fast a quench leaves more disorder than a real glass has, and the composition may really crystallise or unmix.", "cells": 6, "density": {"method": "The volume that VASP's r²SCAN+rVV10 gave after the learned potential's quench.", "known_error": "It was 4% from the measured density (root mean square) in 45 oxide glasses and dense films.", "g_per_cm3": 2.84}, "thermal_conductivity": {"method": "Calculated by the harmonic theory of Allen and Feldman, in r²SCAN+rVV10 without spin, by our plane-wave PAW DFT code. That relaxed each cell's atoms again at its volume, to 0.003 eV/Å, and found its force constants by perturbation theory, at 500 eV and Γ. They were interpolated to 4×4×4 wavevectors, with the long-ranged forces of the Born charges. A mode's diffusivity sums its couplings to the others by the heat flux, and we gave that sum's delta function a Gaussian's standard deviation of 1.4 meV, which is four spacings of the lower half of the modes. The modes have Bose–Einstein statistics, and the structure is frozen at every temperature. Anharmonicity, the long free paths of sound waves, any electrons' heat and a film's interfaces are left out.", "known_error": "It usually reads low, and it failed its check on films. For about 55 bulk oxide glasses at room temperature, it gave a median 0.8 of the measured value, and 0.65 to 1.1 for eight in ten. About a quarter of those were measured as diffusivities, which we multiplied by our own heat capacities. For 19 oxide and nitride films the median was 0.8 too, but that range was 0.5 to 1.6, and it predicted the changes between one laboratory's films no better than assuming none. In–Zn and In–Ga–Zn oxides read 0.45 to 0.75, and no oxide of Hf or Zr could be checked. Other temperatures are nearly unchecked, and the cold values can be much lower still, as Si₃N₄'s was at 100 K.", "numerical_tests": "In tests on three to fourteen oxide cells each, other k-points, a higher cutoff or HSE06 moved the value at 300 K by under 2%. Twice the atoms moved Al₂O₃'s by 2%, and SiO₂'s by −1 ± 8%. VASP's force constants, with our own sum, agreed within 3% in two cells.", "at_300_k_w_per_m_k": 0.93, "its_standard_error_over_the_cells": 0.02, "by_cell_at_300_k_w_per_m_k": {"1": 1.0, "2": 0.864, "3": 0.897, "4": 0.916, "5": 0.989, "6": 0.911}, "thermal_diffusivity_at_300_k_mm2_per_s": 0.46, "by_temperature_w_per_m_k": {"100 K": 0.435, "150 K": 0.626, "200 K": 0.761, "250 K": 0.858, "300 K": 0.93, "400 K": 1.03, "500 K": 1.08, "600 K": 1.12}}, "minimum_thermal_conductivity": {"method": "Cahill and Pohl's formula, for comparison, with the speeds of sound from Voigt's averages of VASP's r²SCAN+rVV10 elastic constants. For those a learned potential proposed how the ions follow a strain.", "known_error": "For about 75 oxides and nitrides, the value at 300 K was a median 1.0 times the measured one, and 0.7 to 1.6 for eight in ten. Such cells' Young's moduli average about a fifth under the measured ones, so the speeds are probably a tenth low.", "longitudinal_and_transverse_speeds_km_per_s": [5.66, 3.24], "at_300_k_w_per_m_k": 1.1, "at_high_temperature_w_per_m_k": 1.2}, "thermodynamics": {"method": "Our harmonic sums over the same r²SCAN+rVV10 modes of our DFT code, at constant volume.", "known_error": "They weren't checked against measurements. They leave out anharmonicity, expansion, the glass transition and the configurational entropy.", "heat_capacity_j_per_g_k": {"100 K": 0.26, "150 K": 0.407, "200 K": 0.53, "250 K": 0.63, "300 K": 0.712, "400 K": 0.832, "500 K": 0.91, "600 K": 0.962}, "vibrational_entropy_at_300_k_j_per_k_and_mole_of_atoms": 15.4, "zero_point_energy_mev_per_atom": 93.4}, "vibrations": {"method": "Our sums over the same harmonic r²SCAN+rVV10 modes and Allen–Feldman diffusivities of our DFT code, with the cells pooled. A participation ratio is 1 where all atoms share a mode's energy equally.", "known_error": "They weren't checked against measurements. In four cells of various glasses, VASP's wavenumbers agreed within about 5 cm⁻¹ (root mean square). So small a cell describes the lowest band poorly, and overstates a localised mode's participation ratio.", "columns": ["per cent of the modes", "their mean diffusivity in mm²/s", "per cent of the conductivity at 300 K", "their mean participation ratio at Γ", "per cent of the infrared intensity at Γ, by the Born charges of every cell"], "by_wavenumber_per_cm": {"0 to 100": [6.5, 0.672, 14.8, 0.2, 0.7], "100 to 200": [12.8, 0.627, 26.2, 0.46, 1.8], "200 to 300": [13.5, 0.537, 21.9, 0.44, 3.5], "300 to 400": [13.5, 0.438, 16.0, 0.46, 6.5], "400 to 500": [11.6, 0.342, 9.4, 0.44, 10.5], "500 to 600": [7.8, 0.298, 4.6, 0.34, 6.7], "600 to 700": [7.0, 0.286, 3.2, 0.31, 7.3], "700 to 800": [6.4, 0.198, 1.7, 0.25, 7.4], "800 to 900": [4.0, 0.092, 0.4, 0.11, 9.6], "900 to 1000": [6.0, 0.139, 0.6, 0.13, 19.1], "1000 to 1100": [6.7, 0.21, 0.8, 0.17, 17.1], "1100 to 1200": [3.8, 0.218, 0.4, 0.1, 8.7], "1200 to 1300": [0.5, 0.133, 0.0, 0.04, 1.3]}}, "dielectric_response": {"method": "Perturbation theory in r²SCAN+rVV10 by our DFT code, on a shifted 2×2×2 mesh, with the ions' part from the harmonic modes at Γ. One soft mode can dominate that part in a cell, so these are medians over every cell.", "known_error": "These weren't themselves checked against measurements. In 356 oxide cells both constants were a median 2% above those of a method in VASP, whose static constant erred by about 25% against measured oxides. That one was 1.6 to 1.8 times too high for five of nine films with much La or Zr, and only 0.4 to 0.6 of the four highest measured constants, those of Nb₂O₅, SrTa₂O₆, LaLuO₃ and a bismuth borate.", "electronic_dielectric_constant": 2.47, "static_dielectric_constant": 6.93, "mean_born_charges_e": {"Al": 2.69, "Ba": 2.59, "Li": 1.07, "O": -1.7, "Si": 3.11}}, "run_times": ["r²SCAN+rVV10 relaxation, perturbation theory with a field and Allen–Feldman sums in our DFT code, 6 runs (98 to 101 atoms): 249 to 438 s each on 16 vCPUs (AMD EPYC)."]}